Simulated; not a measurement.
{"formula": "Hf2Co2Ir2GaAl", "space_group": "P-4m2", "property": "orbital make-up of the electronic states", "method": {"name": "r²SCAN, with Löwdin's projections of the states", "program": "our DFT code", "known_error": "In our tests on 61 crystals, our DFT code and VASP agreed within 0.05 eV on a centre and 1 point on a share nine times in ten, but another choice of orbitals often changes a share by 10 to 60% of itself, and typically moves a centre by 0.1 eV, or by 0.3 for an early metal's d and 0.7 for a metal's p."}, "notes": ["Our DFT code projects the states on free atoms' orbitals, made orthogonal by Löwdin's method, and our own script averages over energy, so counts and shares are approximate.", "A shell's centre is the mean energy of the middle 80% of its filled states, over all its element's atoms, and its marks are the means around their 10% and 90% points. Its count includes its share of the bonds, so a formally empty shell has one too.", "Energies are from the Fermi level, and states are counted down to −12 eV, or −17 for Hf 5d, Ga 4s, Ga 4p and Al 3p. A shell may have gaps between its marks, so its centre is a mean and needn't be a level. Weight in a distant band can pull a mark far out, and the centre too.", "Densities of states are of both spins, and are converged to about 5%, except beside narrow peaks and in dips. Those at the Fermi level are averaged over about 0.1 eV, so beside a steep edge they take in its tail.", "The rest of the states lies in shells that aren't named, such as most elements' outer s, or in no orbital, as between the atoms. Most metals' empty p shells aren't projected on, so their neighbours' counts and shares take in part of that weight.", "These states are calculated without spin–orbit coupling, which would split Hf 5d and Ir 5d.", "The remaining notes are on the crystal's structure and ground state.", "r²SCAN can give a metal moments that are too large, or that the real one lacks, and can choose the wrong order."], "structure": {"cell": {"a": 4.378, "c": 6.197}, "sites": [["Hf", "1a", 0, 0, 0], ["Hf", "1c", 0.5, 0.5, 0.5], ["Co", "2g", 0, 0.5, 0.2505], ["Ir", "2g", 0, 0.5, 0.7469], ["Ga", "1b", 0.5, 0.5, 0], ["Al", "1d", 0, 0, 0.5]], "relaxed_in": "r²SCAN", "starting_structure": "a calculated one from the Open Quantum Materials Database"}, "values": {"filled_shells": {"Hf 5d": {"electrons_per_atom": 3.1, "centre_eV": -3.25, "lower_mark_eV": -6.2, "upper_mark_eV": -0.9}, "Co 3d": {"electrons_per_atom": 7.8, "centre_eV": -2.2, "lower_mark_eV": -4.0, "upper_mark_eV": -1.1}, "Ir 5d": {"electrons_per_atom": 8.0, "centre_eV": -3.4, "lower_mark_eV": -5.2, "upper_mark_eV": -1.6}, "Ga 4s": {"electrons_per_atom": 1.1, "centre_eV": -7.69, "lower_mark_eV": -9.4, "upper_mark_eV": -2.8}, "Ga 4p": {"electrons_per_atom": 2.5, "centre_eV": -3.86, "lower_mark_eV": -6.5, "upper_mark_eV": -1.0}, "Al 3p": {"electrons_per_atom": 2.4, "centre_eV": -3.79, "lower_mark_eV": -6.4, "upper_mark_eV": -0.9}}, "states_at_the_fermi_level_per_eV_per_atom": 0.27, "mean_states_per_eV_per_atom_in_ranges_from_the_fermi_level": {"−1.5 to 0 eV": 0.69, "−0.3 to 0 eV": 0.24, "0 to 0.3 eV": 0.28, "0 to 1.5 eV": 0.38}, "shares_at_the_fermi_level_percent": {"Hf 5d": 26, "Co 3d": 23, "Ir 5d": 21, "Al 3p": 9, "Ga 4p": 9, "Ga 4s": 1, "the rest": 11}, "states_at_the_fermi_level_per_eV_per_atom_of_its_element": {"Hf 5d": 0.28, "Co 3d": 0.25, "Ir 5d": 0.23, "Ga 4s": 0.022, "Ga 4p": 0.2, "Al 3p": 0.21}}, "ground_state": {"method": "r²SCAN", "program": "our DFT code", "energy_above_hull_meV_per_atom": 0, "magnetic_order": "antiferromagnetic"}, "notes_on_the_results": {"notes": ["Within 1.5 eV of the Fermi level the density of states, per eV and atom and averaged over about 0.1 eV, is highest (1.57) at the lower end of that range. Within 1.5 eV of the Fermi level it is lowest (0.072) at +1.05 eV."]}, "run_times": {"this_property": ["Our DFT code, r²SCAN single point with density of states (8 atoms, 384 k-points, 2,475-point k-mesh for the density of states, spin-polarised): 93 s on 16 vCPUs (AMD EPYC)."]}}